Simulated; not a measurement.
{"formula": "AcCu2GaS4", "space_group": "I222", "property": "spin–orbit splittings at the band edges", "method": {"name": "r²SCAN with spin–orbit coupling", "program": "dft", "known_error": "In our tests on 11 semiconductors with no atom heavier than tellurium, r²SCAN's split-off energies were typically 5% under the measured ones (in Carrier and Wei, arXiv:cond-mat/0403409), while its gaps are usually too narrow, and its spin splittings have had only one test against measurement (Sakano et al., arXiv:1205.3005)."}, "notes": ["The bands, and so the gap, were made self-consistent with spin–orbit coupling, with no atom moved.", "Coordinates of k are in the reciprocal axes of the conventional cell.", "The remaining notes are on the crystal's structure and ground state.", "r²SCAN puts Cu's and Ag's filled d levels too high, so such a compound's gap is typically 0.6 to 1.1 eV too narrow, and can close."], "caution": "Some of these results are doubtful; see the notes after them.", "values": {"r²SCAN_gap_without_the_coupling_eV": 0.87, "r²SCAN_gap_with_the_coupling_eV": 0.87, "valence_top_at": "zone-boundary point k = (0, 0, 1)", "conduction_bottom_at": "near k = (0, 0, 0.01)", "valence_spin_splitting_meV": 0, "valence_spin_splitting_coefficient_α_eV_Å": "under 0.05", "conduction_spin_splitting_meV": 1, "conduction_spin_splitting_coefficient_α_eV_Å": 0.07}, "structure": {"cell": {"a": 6.336, "b": 6.911, "c": 7.666}, "sites": [["Cu", "4i", 0, 0, 0.1756], ["Ga", "2b", 0.5, 0, 0], ["Ac", "2d", 0, 0.5, 0], ["S", "8k", 0.2144, 0.316, 0.6721]], "relaxed_in": "r²SCAN", "starting_structure": "a calculated one from the Alexandria database"}, "ground_state": {"method": "r²SCAN", "program": "dft", "energy_above_hull_meV_per_atom": 53, "magnetic_order": "none"}, "notes_on_the_results": {"notes": ["r²SCAN's gap with the coupling, 0.87 eV, is well under HSE06's with spin–orbit coupling, 1.61, which can make the spin splittings many times too large.", "Without the coupling, neither edge is a threefold level that lies clear of the other bands, so no split-off energy is given.", "Spins at the valence edge: the band's two branches lie within 1 meV of each other. Near the zone-boundary point k = (0, 0, 1) they have no splitting that is linear in k, or one with a coefficient under 0.05 eV Å. The fit gives about 0.041, which is too small to be resolved here.", "Spins at the conduction edge: the band's two branches lie within 1 meV of each other. Near Γ they part by 2αk, with a linear coefficient α of 0.07 eV Å along [0 0 1] and next to nothing across it. The spins keep mostly to one axis, along [0 0 1]. Their component along it makes up 95% of their squared length, with each direction of k weighted by its splitting squared. Rashba's pattern makes up 0% of the spins' squared length, with the same weights."]}, "run_times": {"this_property": ["r²SCAN+SOC single point with band energies (8 atoms, 96 k-points, with a search for the band edges over many further k-points): 3.0 min on 16 vCPUs (Intel Xeon)."]}}